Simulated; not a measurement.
{"series": "A free film of a compound in the phase polar orthorhombic (Pca2₁) with (101) faces, 4 layers of cations thick, at its crystal's own lattice, with 3 × (H2O taken up) on each face of the cell, with 1 × (H⁺ taken off on the polarisation's positive face and H⁺ added on its negative one) in the cell", "what_changes": "the compound", "about": "These values are gathered from the members' own records, and the series may have further members that aren't given here. A pair of members is compared in the methods that have both. The methods disagree on it if two put it in opposite orders, each by more than any stated margin, and it's otherwise too close to tell if one is within that margin. Signs are counted likewise. A percentage is null where the mean size is within the margin. Agreement between methods doesn't show that they're right.", "quantities": [{"quantity": "the mean surface energy of its two faces, against free H2O at 0 K, in J/m²", "methods_and_checks": ["Single points, in VASP unless another code is named, on r²SCAN+rVV10 structures that the learned potential PET-MAD searched, at 0 K with static nuclei. One-shot HSE06 is HSE06's energy and levels on r²SCAN+rVV10's orbitals, without self-consistency. It hasn't been checked against measurements. A search with twice the effort, from another seed, found a lower form, by over 0.02 J/m², in 3 of 34 films with an ending or moved ions that keep their phase. The largest gain was 0.09 J/m², or 8% of their mean surface energy. The records give the forms so found, but a film with no such start may have missed as much."], "members": [{"member": "HfO2", "note": "The bare film that its change counts from is only metastable, 0.19 J/m² over one that has left the phase, in r²SCAN+rVV10.", "r²SCAN+rVV10": -0.1, "r²SCAN": -0.149, "PBEsol": -0.177, "LDA": -0.455, "one-shot HSE06": -0.033, "HSE06": -0.039}, {"member": "ZrO2", "note": "The bare film that its change counts from is only metastable, 0.19 J/m² over one that has left the phase, in r²SCAN+rVV10.", "r²SCAN+rVV10": -0.111, "r²SCAN": -0.153, "PBEsol": -0.189, "LDA": -0.443, "one-shot HSE06": -0.035, "HSE06": -0.04}, {"member": "Hf0.5Zr0.5O2", "note": "The bare film that its change counts from is only metastable, 0.17 J/m² over one that has left the phase, in r²SCAN+rVV10.", "r²SCAN+rVV10": -0.106, "r²SCAN": -0.152, "PBEsol": -0.178, "LDA": -0.448, "one-shot HSE06": -0.036, "HSE06": -0.042}], "agreement": {"margin": 0.02, "all methods": {"on_each_member's_sign": {"agree": 3, "disagree": 0}, "on_each_pair's_order": {"agree": 0, "disagree": 0, "too_close_to_tell": 3}}, "r²SCAN against r²SCAN+rVV10": {"on_each_member's_sign": {"agree": 3, "disagree": 0}, "on_each_pair's_order": {"agree": 0, "disagree": 0, "too_close_to_tell": 3}, "mean_difference": -0.0457, "mean_absolute_difference_as_percent_of_the_mean_size": 43.2, "mean_absolute_difference_in_changes_between_members_as_percent_of_their_mean_size": null}, "PBEsol against r²SCAN+rVV10": {"on_each_member's_sign": {"agree": 3, "disagree": 0}, "on_each_pair's_order": {"agree": 0, "disagree": 0, "too_close_to_tell": 3}, "mean_difference": -0.0757, "mean_absolute_difference_as_percent_of_the_mean_size": 71.6, "mean_absolute_difference_in_changes_between_members_as_percent_of_their_mean_size": null}, "LDA against r²SCAN+rVV10": {"on_each_member's_sign": {"agree": 3, "disagree": 0}, "on_each_pair's_order": {"agree": 0, "disagree": 0, "too_close_to_tell": 3}, "mean_difference": -0.343, "mean_absolute_difference_as_percent_of_the_mean_size": 324.6, "mean_absolute_difference_in_changes_between_members_as_percent_of_their_mean_size": null}, "one-shot HSE06 against r²SCAN+rVV10": {"on_each_member's_sign": {"agree": 3, "disagree": 0}, "on_each_pair's_order": {"agree": 0, "disagree": 0, "too_close_to_tell": 3}, "mean_difference": 0.071, "mean_absolute_difference_as_percent_of_the_mean_size": 67.2, "mean_absolute_difference_in_changes_between_members_as_percent_of_their_mean_size": null}, "HSE06 against r²SCAN+rVV10": {"on_each_member's_sign": {"agree": 3, "disagree": 0}, "on_each_pair's_order": {"agree": 0, "disagree": 0, "too_close_to_tell": 3}, "mean_difference": 0.0653, "mean_absolute_difference_as_percent_of_the_mean_size": 61.8, "mean_absolute_difference_in_changes_between_members_as_percent_of_their_mean_size": null}}}, {"quantity": "the film's energy over the compound's usual crystal, against free H2O at 0 K, in meV per cation", "methods_and_checks": ["Single points, in VASP unless another code is named, on r²SCAN+rVV10 structures that the learned potential PET-MAD searched, at 0 K with static nuclei. One-shot HSE06 is HSE06's energy and levels on r²SCAN+rVV10's orbitals, without self-consistency. It hasn't been checked against measurements. A search with twice the effort, from another seed, found a lower form, by over 0.02 J/m², in 3 of 34 films with an ending or moved ions that keep their phase. The largest gain was 0.09 J/m², or 8% of their mean surface energy. The records give the forms so found, but a film with no such start may have missed as much."], "members": [{"member": "HfO2", "note": "The bare film that its change counts from is only metastable, 0.19 J/m² over one that has left the phase, in r²SCAN+rVV10.", "r²SCAN+rVV10": -11.9, "r²SCAN": -23.1, "PBEsol": -40.4, "LDA": -210.1, "one-shot HSE06": 53.4, "HSE06": 50.3}, {"member": "ZrO2", "note": "The bare film that its change counts from is only metastable, 0.19 J/m² over one that has left the phase, in r²SCAN+rVV10.", "r²SCAN+rVV10": -29.3, "r²SCAN": -38.6, "PBEsol": -57.3, "LDA": -216.1, "one-shot HSE06": 42.4, "HSE06": 39.3}, {"member": "Hf0.5Zr0.5O2", "note": "The bare film that its change counts from is only metastable, 0.17 J/m² over one that has left the phase, in r²SCAN+rVV10.", "r²SCAN+rVV10": -22.3, "r²SCAN": -32.4, "PBEsol": -46.9, "LDA": -214.0, "one-shot HSE06": 45.6, "HSE06": 42.3}], "agreement": {"margin": 3.0, "all methods": {"on_each_member's_sign": {"agree": 0, "disagree": 3}, "on_each_pair's_order": {"agree": 2, "disagree": 0, "too_close_to_tell": 1}}, "r²SCAN against r²SCAN+rVV10": {"on_each_member's_sign": {"agree": 3, "disagree": 0}, "on_each_pair's_order": {"agree": 3, "disagree": 0}, "mean_difference": -10.2, "mean_absolute_difference_as_percent_of_the_mean_size": 48.2, "mean_absolute_difference_in_changes_between_members_as_percent_of_their_mean_size": 10.9}, "PBEsol against r²SCAN+rVV10": {"on_each_member's_sign": {"agree": 3, "disagree": 0}, "on_each_pair's_order": {"agree": 3, "disagree": 0}, "mean_difference": -27.0, "mean_absolute_difference_as_percent_of_the_mean_size": 127.7, "mean_absolute_difference_in_changes_between_members_as_percent_of_their_mean_size": 22.4}, "LDA against r²SCAN+rVV10": {"on_each_member's_sign": {"agree": 3, "disagree": 0}, "on_each_pair's_order": {"agree": 2, "disagree": 0, "too_close_to_tell": 1}, "mean_difference": -192.0, "mean_absolute_difference_as_percent_of_the_mean_size": 908.2, "mean_absolute_difference_in_changes_between_members_as_percent_of_their_mean_size": 65.5}, "one-shot HSE06 against r²SCAN+rVV10": {"on_each_member's_sign": {"agree": 0, "disagree": 3}, "on_each_pair's_order": {"agree": 3, "disagree": 0}, "mean_difference": 68.3, "mean_absolute_difference_as_percent_of_the_mean_size": 322.7, "mean_absolute_difference_in_changes_between_members_as_percent_of_their_mean_size": 36.8}, "HSE06 against r²SCAN+rVV10": {"on_each_member's_sign": {"agree": 0, "disagree": 3}, "on_each_pair's_order": {"agree": 2, "disagree": 0, "too_close_to_tell": 1}, "mean_difference": 65.1, "mean_absolute_difference_as_percent_of_the_mean_size": 307.7, "mean_absolute_difference_in_changes_between_members_as_percent_of_their_mean_size": 36.8}}}, {"quantity": "the film's gap, in eV", "methods_and_checks": ["Single points, in VASP unless another code is named, on r²SCAN+rVV10 structures that the learned potential PET-MAD searched, at 0 K with static nuclei. One-shot HSE06 is HSE06's energy and levels on r²SCAN+rVV10's orbitals, without self-consistency. The crystals' ionisation energies in HSE06, one-shot or self-consistent, against 9 from photoemission on oxides and GaN: 7% off on average (our mark is 10%), and 3 are too large in size; the changes between them are 71% off (mark 50%), and 24 of 27 go the right way. This missed our marks. A search with twice the effort, from another seed, found a lower form, by over 0.02 J/m², in 3 of 34 films with an ending or moved ions that keep their phase. The largest gain was 0.09 J/m², or 8% of their mean surface energy. The records give the forms so found, but a film with no such start may have missed as much. With hydrogen on the faces, the levels depend on which of several nearly tied arrangements is lowest. In 33 of our first 94 watered films with several forms, those within 0.1 eV of each other differed by over 0.5 eV in the vacuum's step, and by up to 1.9 eV, or 30% of an ionisation energy. One-shot gaps are wider than self-consistent ones by 10% in TiO2, 32% in CeO2, and within 5% of them in our other compounds that had both."], "members": [{"member": "HfO2", "note": "The bare film that its change counts from is only metastable, 0.19 J/m² over one that has left the phase, in r²SCAN+rVV10.", "r²SCAN+rVV10": 4.81, "one-shot HSE06": 5.65, "HSE06": 5.53}, {"member": "ZrO2", "note": "The bare film that its change counts from is only metastable, 0.19 J/m² over one that has left the phase, in r²SCAN+rVV10.", "r²SCAN+rVV10": 4.52, "one-shot HSE06": 5.47, "HSE06": 5.35}, {"member": "Hf0.5Zr0.5O2", "note": "The bare film that its change counts from is only metastable, 0.17 J/m² over one that has left the phase, in r²SCAN+rVV10.", "r²SCAN+rVV10": 4.67, "one-shot HSE06": 5.76, "HSE06": 5.55}], "agreement": {"margin": 0.05, "all methods": {"on_each_member's_sign": {"agree": 3, "disagree": 0}, "on_each_pair's_order": {"agree": 2, "disagree": 1}}, "one-shot HSE06 against r²SCAN+rVV10": {"on_each_member's_sign": {"agree": 3, "disagree": 0}, "on_each_pair's_order": {"agree": 2, "disagree": 1}, "mean_difference": 0.96, "mean_absolute_difference_as_percent_of_the_mean_size": 20.6, "mean_absolute_difference_in_changes_between_members_as_percent_of_their_mean_size": 86.2}, "HSE06 against r²SCAN+rVV10": {"on_each_member's_sign": {"agree": 3, "disagree": 0}, "on_each_pair's_order": {"agree": 2, "disagree": 0, "too_close_to_tell": 1}, "mean_difference": 0.81, "mean_absolute_difference_as_percent_of_the_mean_size": 17.4, "mean_absolute_difference_in_changes_between_members_as_percent_of_their_mean_size": 55.2}}}, {"quantity": "the crystal's ionisation energy through the film's faces, as their mean, in eV", "methods_and_checks": ["Single points, in VASP unless another code is named, on r²SCAN+rVV10 structures that the learned potential PET-MAD searched, at 0 K with static nuclei. One-shot HSE06 is HSE06's energy and levels on r²SCAN+rVV10's orbitals, without self-consistency. The crystals' ionisation energies in HSE06, one-shot or self-consistent, against 9 from photoemission on oxides and GaN: 7% off on average (our mark is 10%), and 3 are too large in size; the changes between them are 71% off (mark 50%), and 24 of 27 go the right way. This missed our marks. A search with twice the effort, from another seed, found a lower form, by over 0.02 J/m², in 3 of 34 films with an ending or moved ions that keep their phase. The largest gain was 0.09 J/m², or 8% of their mean surface energy. The records give the forms so found, but a film with no such start may have missed as much. With hydrogen on the faces, the levels depend on which of several nearly tied arrangements is lowest. In 33 of our first 94 watered films with several forms, those within 0.1 eV of each other differed by over 0.5 eV in the vacuum's step, and by up to 1.9 eV, or 30% of an ionisation energy. One-shot gaps are wider than self-consistent ones by 10% in TiO2, 32% in CeO2, and within 5% of them in our other compounds that had both."], "members": [{"member": "HfO2", "note": "The bare film that its change counts from is only metastable, 0.19 J/m² over one that has left the phase, in r²SCAN+rVV10.", "r²SCAN+rVV10": 6.23, "one-shot HSE06": 6.98, "HSE06": 6.97}, {"member": "ZrO2", "note": "The bare film that its change counts from is only metastable, 0.19 J/m² over one that has left the phase, in r²SCAN+rVV10.", "r²SCAN+rVV10": 5.73, "one-shot HSE06": 6.48, "HSE06": 6.44}, {"member": "Hf0.5Zr0.5O2", "note": "The bare film that its change counts from is only metastable, 0.17 J/m² over one that has left the phase, in r²SCAN+rVV10.", "r²SCAN+rVV10": 6.24, "one-shot HSE06": 6.99, "HSE06": 6.98}], "agreement": {"margin": 0.05, "all methods": {"on_each_member's_sign": {"agree": 3, "disagree": 0}, "on_each_pair's_order": {"agree": 2, "disagree": 0, "too_close_to_tell": 1}}, "one-shot HSE06 against r²SCAN+rVV10": {"on_each_member's_sign": {"agree": 3, "disagree": 0}, "on_each_pair's_order": {"agree": 2, "disagree": 0, "too_close_to_tell": 1}, "mean_difference": 0.75, "mean_absolute_difference_as_percent_of_the_mean_size": 12.4, "mean_absolute_difference_in_changes_between_members_as_percent_of_their_mean_size": 0.0}, "HSE06 against r²SCAN+rVV10": {"on_each_member's_sign": {"agree": 3, "disagree": 0}, "on_each_pair's_order": {"agree": 2, "disagree": 0, "too_close_to_tell": 1}, "mean_difference": 0.73, "mean_absolute_difference_as_percent_of_the_mean_size": 12.0, "mean_absolute_difference_in_changes_between_members_as_percent_of_their_mean_size": 5.9}}}, {"quantity": "the energy of the change from the bare film, against free H2O at 0 K, in eV for the whole cell", "methods_and_checks": ["Single points, in VASP unless another code is named, on r²SCAN+rVV10 structures that the learned potential PET-MAD searched, at 0 K with static nuclei. One-shot HSE06 is HSE06's energy and levels on r²SCAN+rVV10's orbitals, without self-consistency. It hasn't been checked against measurements. A search with twice the effort, from another seed, found a lower form, by over 0.02 J/m², in 3 of 34 films with an ending or moved ions that keep their phase. The largest gain was 0.09 J/m², or 8% of their mean surface energy. The records give the forms so found, but a film with no such start may have missed as much."], "members": [{"member": "HfO2", "note": "The bare film that its change counts from is only metastable, 0.19 J/m² over one that has left the phase, in r²SCAN+rVV10.", "r²SCAN+rVV10": -10.424, "r²SCAN": -9.52, "PBEsol": -9.016, "LDA": -11.243, "one-shot HSE06": -8.292, "HSE06": -8.288}, {"member": "ZrO2", "note": "The bare film that its change counts from is only metastable, 0.19 J/m² over one that has left the phase, in r²SCAN+rVV10.", "r²SCAN+rVV10": -9.626, "r²SCAN": -8.769, "PBEsol": -8.371, "LDA": -10.524, "one-shot HSE06": -7.661, "HSE06": -7.675}, {"member": "Hf0.5Zr0.5O2", "note": "The bare film that its change counts from is only metastable, 0.17 J/m² over one that has left the phase, in r²SCAN+rVV10.", "r²SCAN+rVV10": -10.013, "r²SCAN": -9.129, "PBEsol": -8.655, "LDA": -10.863, "one-shot HSE06": -7.957, "HSE06": -7.959}], "agreement": {"margin": 0.03, "all methods": {"on_each_member's_sign": {"agree": 3, "disagree": 0}, "on_each_pair's_order": {"agree": 3, "disagree": 0}}, "r²SCAN against r²SCAN+rVV10": {"on_each_member's_sign": {"agree": 3, "disagree": 0}, "on_each_pair's_order": {"agree": 3, "disagree": 0}, "mean_difference": 0.882, "mean_absolute_difference_as_percent_of_the_mean_size": 8.8, "mean_absolute_difference_in_changes_between_members_as_percent_of_their_mean_size": 5.9}, "PBEsol against r²SCAN+rVV10": {"on_each_member's_sign": {"agree": 3, "disagree": 0}, "on_each_pair's_order": {"agree": 3, "disagree": 0}, "mean_difference": 1.34, "mean_absolute_difference_as_percent_of_the_mean_size": 13.4, "mean_absolute_difference_in_changes_between_members_as_percent_of_their_mean_size": 19.2}, "LDA against r²SCAN+rVV10": {"on_each_member's_sign": {"agree": 3, "disagree": 0}, "on_each_pair's_order": {"agree": 3, "disagree": 0}, "mean_difference": -0.856, "mean_absolute_difference_as_percent_of_the_mean_size": 8.5, "mean_absolute_difference_in_changes_between_members_as_percent_of_their_mean_size": 9.9}, "one-shot HSE06 against r²SCAN+rVV10": {"on_each_member's_sign": {"agree": 3, "disagree": 0}, "on_each_pair's_order": {"agree": 3, "disagree": 0}, "mean_difference": 2.05, "mean_absolute_difference_as_percent_of_the_mean_size": 20.5, "mean_absolute_difference_in_changes_between_members_as_percent_of_their_mean_size": 20.9}, "HSE06 against r²SCAN+rVV10": {"on_each_member's_sign": {"agree": 3, "disagree": 0}, "on_each_pair's_order": {"agree": 3, "disagree": 0}, "mean_difference": 2.05, "mean_absolute_difference_as_percent_of_the_mean_size": 20.4, "mean_absolute_difference_in_changes_between_members_as_percent_of_their_mean_size": 23.2}}}, {"quantity": "the mean surface stress, in N/m", "methods_and_checks": ["Single points, in VASP unless another code is named, on r²SCAN+rVV10 structures that the learned potential PET-MAD searched, at 0 K with static nuclei. One-shot HSE06 is HSE06's energy and levels on r²SCAN+rVV10's orbitals, without self-consistency. It hasn't been checked against measurements. A search with twice the effort, from another seed, found a lower form, by over 0.02 J/m², in 3 of 34 films with an ending or moved ions that keep their phase. The largest gain was 0.09 J/m², or 8% of their mean surface energy. The records give the forms so found, but a film with no such start may have missed as much."], "members": [{"member": "HfO2", "note": "The bare film that its change counts from is only metastable, 0.19 J/m² over one that has left the phase, in r²SCAN+rVV10.", "r²SCAN+rVV10": -0.18}, {"member": "ZrO2", "note": "The bare film that its change counts from is only metastable, 0.19 J/m² over one that has left the phase, in r²SCAN+rVV10.", "r²SCAN+rVV10": 0.77}, {"member": "Hf0.5Zr0.5O2", "note": "The bare film that its change counts from is only metastable, 0.17 J/m² over one that has left the phase, in r²SCAN+rVV10.", "r²SCAN+rVV10": -0.03}]}, {"quantity": "the vacuum's level beside the polarisation's negative face, over that beside its positive one, in eV", "methods_and_checks": ["Single points, in VASP unless another code is named, on r²SCAN+rVV10 structures that the learned potential PET-MAD searched, at 0 K with static nuclei. One-shot HSE06 is HSE06's energy and levels on r²SCAN+rVV10's orbitals, without self-consistency. It hasn't been checked against measurements. A search with twice the effort, from another seed, found a lower form, by over 0.02 J/m², in 3 of 34 films with an ending or moved ions that keep their phase. The largest gain was 0.09 J/m², or 8% of their mean surface energy. The records give the forms so found, but a film with no such start may have missed as much. With hydrogen on the faces, the levels depend on which of several nearly tied arrangements is lowest. In 33 of our first 94 watered films with several forms, those within 0.1 eV of each other differed by over 0.5 eV in the vacuum's step, and by up to 1.9 eV, or 30% of an ionisation energy."], "members": [{"member": "HfO2", "note": "The bare film that its change counts from is only metastable, 0.19 J/m² over one that has left the phase, in r²SCAN+rVV10.", "r²SCAN+rVV10": -1.15, "r²SCAN": -1.15, "PBEsol": -1.04, "LDA": -0.97}, {"member": "ZrO2", "note": "The bare film that its change counts from is only metastable, 0.19 J/m² over one that has left the phase, in r²SCAN+rVV10.", "r²SCAN+rVV10": 0.36, "r²SCAN": 0.36, "PBEsol": 0.36, "LDA": 0.38}, {"member": "Hf0.5Zr0.5O2", "note": "The bare film that its change counts from is only metastable, 0.17 J/m² over one that has left the phase, in r²SCAN+rVV10.", "r²SCAN+rVV10": -1.12, "r²SCAN": -1.13, "PBEsol": -1.01, "LDA": -0.96}], "agreement": {"margin": 0.05, "all methods": {"on_each_member's_sign": {"agree": 3, "disagree": 0}, "on_each_pair's_order": {"agree": 2, "disagree": 0, "too_close_to_tell": 1}}, "r²SCAN against r²SCAN+rVV10": {"on_each_member's_sign": {"agree": 3, "disagree": 0}, "on_each_pair's_order": {"agree": 2, "disagree": 0, "too_close_to_tell": 1}, "mean_difference": -0.00333, "mean_absolute_difference_as_percent_of_the_mean_size": 0.4, "mean_absolute_difference_in_changes_between_members_as_percent_of_their_mean_size": 0.7}, "PBEsol against r²SCAN+rVV10": {"on_each_member's_sign": {"agree": 3, "disagree": 0}, "on_each_pair's_order": {"agree": 2, "disagree": 0, "too_close_to_tell": 1}, "mean_difference": 0.0733, "mean_absolute_difference_as_percent_of_the_mean_size": 8.4, "mean_absolute_difference_in_changes_between_members_as_percent_of_their_mean_size": 7.3}, "LDA against r²SCAN+rVV10": {"on_each_member's_sign": {"agree": 3, "disagree": 0}, "on_each_pair's_order": {"agree": 2, "disagree": 0, "too_close_to_tell": 1}, "mean_difference": 0.12, "mean_absolute_difference_as_percent_of_the_mean_size": 13.7, "mean_absolute_difference_in_changes_between_members_as_percent_of_their_mean_size": 10.6}}}, {"quantity": "the polar shift in the film's middle, as a percentage of the crystal's", "methods_and_checks": ["Single points, in VASP unless another code is named, on r²SCAN+rVV10 structures that the learned potential PET-MAD searched, at 0 K with static nuclei. One-shot HSE06 is HSE06's energy and levels on r²SCAN+rVV10's orbitals, without self-consistency. It hasn't been checked against measurements. A search with twice the effort, from another seed, found a lower form, by over 0.02 J/m², in 3 of 34 films with an ending or moved ions that keep their phase. The largest gain was 0.09 J/m², or 8% of their mean surface energy. The records give the forms so found, but a film with no such start may have missed as much. With hydrogen on the faces, the levels depend on which of several nearly tied arrangements is lowest. In 33 of our first 94 watered films with several forms, those within 0.1 eV of each other differed by over 0.5 eV in the vacuum's step, and by up to 1.9 eV, or 30% of an ionisation energy."], "members": [{"member": "HfO2", "note": "The bare film that its change counts from is only metastable, 0.19 J/m² over one that has left the phase, in r²SCAN+rVV10.", "r²SCAN+rVV10": 120.0}, {"member": "ZrO2", "note": "The bare film that its change counts from is only metastable, 0.19 J/m² over one that has left the phase, in r²SCAN+rVV10.", "r²SCAN+rVV10": 130.0}, {"member": "Hf0.5Zr0.5O2", "note": "The bare film that its change counts from is only metastable, 0.17 J/m² over one that has left the phase, in r²SCAN+rVV10.", "r²SCAN+rVV10": 122.0}]}]}